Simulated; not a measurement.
{"formula": "InAlP2", "space_group": "P-4m2", "property": "a dopant's or impurity's charge states, levels and formation energy", "of": {"defect": "interstitial Mg"}, "series": ["Guests between the atoms in InAlP2 (P-4m2)", "Mg between the atoms in different crystals"], "results": {"r²SCAN": {"method": {"name": "r²SCAN supercell at one k-point, searched from several starting structures in PBEsol, corrected for its size, and set against HSE06's band edges, with the energies of the states that are stable or nearly so from a larger supercell of 96 atoms", "program": "VASP 6.6.1 for the supercells and the alignment of the band edges, and our DFT code for the host's permittivities, gap in HSE06 and competing phases, with our own scripts for the search, the relaxations and the size correction", "known_error": "As it's run here, against 10 measured levels of interstitials (all in Si or Ge), this method was 0.08 eV off on average, or 7% of the gap (18% at worst), where guessing mid-gap is 27% off. Any that it didn't find in the gap (2) count as at its edge. That passed our mark. The tests of the method as it's run here weren't blind: the calculation, and our rules for which values count, were refined after results on those cases had been seen, though nothing was fitted to them. Formation energies were checked only for 8 interstitial 3d metals in Si, and were 0.43 eV (16%) from measured ones on average, and mostly too low.", "formation_energies": "They are VASP's, all raised by 0.02 eV, which is our DFT code's difference from it on single points at a charge of +2, each with its own elements. That is because VASP's PAW files here are lighter."}, "values": {"host_band_gap_in_HSE06_eV": 2.27, "stable_charges": [2, 0], "further_charges_may_be_stable": true, "transition_levels": [{"charges": "+2/0", "above_valence_band_eV": 1.96, "below_conduction_band_eV": 0.31}], "formation_energy_with_fermi_level_at_valence_band_top_eV": {"+2": -0.39, "0": 3.53}, "formation_energy_with_fermi_level_in_mid_gap_eV": 1.88, "growth_for_these_energies": {"favours_the_defect": "most", "chemical_potentials_from_elements_at_0_K_eV": {"Mg": -0.87}, "in_equilibrium_with": ["the phases into which the crystal would decompose, in its place", "elemental In", "solid InP from the Materials Project", "solid Mg₃P₂ from the Materials Project"]}}, "bader_charges": {"method": "Bader's partition of r²SCAN's density in our DFT code, on VASP's structures and spins, in units of e. They are usually much smaller than formal charges.", "by_the_cell's_charge": {"+2": {"guest": 1.64, "nearest_neighbours": [{"element": "Al", "count": 4, "mean_charge": 2.19, "in_the_perfect_crystal": 2.2}, {"element": "P", "count": 4, "mean_charge": -1.77, "in_the_perfect_crystal": -1.59}]}, "0": {"guest": 1.6, "nearest_neighbours": [{"element": "In", "count": 1, "mean_charge": 0.33, "in_the_perfect_crystal": 0.97}, {"element": "P", "count": 4, "mean_charge": -1.82, "in_the_perfect_crystal": -1.59}]}}}, "second_code": {"method": "Our DFT code repeated the stable states in r²SCAN as single points on VASP's structures and spins, with its own PAW files and its own energies of the elements. It then searched each for a lower electronic state, with the spin free and the atoms held. The structures, the band edges, any change in a larger supercell and any hydrogen-like estimate are taken from the first calculation, so those aren't checked.", "levels_above_valence_band": {"(+2/0)": {"VASP_eV": 1.96, "dft_eV": 1.95, "difference_as_percent_of_the_gap": -0.1}}, "formation_energy_from_the_elements_in_mid_gap": {"VASP_eV": 0.99, "dft_eV": 1.01, "difference_as_percent": 1.6}, "search_by_charge": {"+2": "It found no state more than 0.05 eV lower.", "0": "It found no state more than 0.05 eV lower."}}}, "HSE06": {"method": {"name": "HSE06 supercell at one k-point, with the atoms relaxed from where r²SCAN left them after a search in PBEsol, and corrected for its size, with r²SCAN's changes of energy in a larger supercell of 96 atoms", "program": "Our DFT code, after the semilocal runs in VASP 6.6.1, with our own scripts for the search, the relaxations and the size correction", "known_error": "As it's run here, against 9 measured levels of interstitials (all in Si or Ge), this method was 0.13 eV off on average, or 12% of the gap (28% at worst), where guessing mid-gap is 26% off. Any that it didn't find in the gap (2) count as at its edge. That missed our pass mark, since it lacked over a fifth of the levels. It gave no value for 1 more. The tests of the method as it's run here weren't blind: the calculation, and our rules for which values count, were refined after results on those cases had been seen, though nothing was fitted to them."}, "values": {"host_band_gap_eV": 2.27, "stable_charges": [2, 0], "further_charges_may_be_stable": true, "transition_levels": [{"charges": "+2/0", "above_valence_band_eV": 1.96, "below_conduction_band_eV": 0.3}]}}, "DD-RSH-CAM": {"method": {"name": "DD-RSH-CAM supercell at one k-point, with the atoms relaxed from where r²SCAN left them after a search in PBEsol, and corrected for its size, with r²SCAN's changes of energy in a larger supercell of 96 atoms", "program": "Our DFT code, after the semilocal runs in VASP 6.6.1, with our own scripts for the search, the relaxations and the size correction", "known_error": "As it's run here, against 9 measured levels of interstitials (all in Si or Ge), this method was 0.23 eV off on average, or 20% of the gap (54% at worst), and mostly too high, where guessing mid-gap is 26% off. Any that it didn't find in the gap (2) count as at its edge. That missed our pass mark, since it lacked over a fifth of the levels. It gave no value for 1 more. The tests of the method as it's run here weren't blind: the calculation, and our rules for which values count, were refined after results on those cases had been seen, though nothing was fitted to them."}, "values": {"host_band_gap_eV": 2.38, "stable_charges": [2, 0], "further_charges_may_be_stable": true, "transition_levels": [{"charges": "+2/0", "above_valence_band_eV": 2.05, "below_conduction_band_eV": 0.33}]}}}, "agreement": "The functionals r²SCAN, HSE06 and DD-RSH-CAM agree that this defect can turn positive (a donor level), and that it is stable at a charge of +2 and 0. A level counts here however deep it is, and needn't dope the crystal. Further charges may be stable in each. The one level that can be compared is (+2/0): r²SCAN, HSE06 and DD-RSH-CAM put it 86%, 86% and 86% of the way up their gaps, and differ by under 1% of the gap. These results aren't independent: the hybrids start from r²SCAN's structures and spins, or from each other's, and try no other charge, and r²SCAN takes HSE06's band edges.", "formation_energy_from_the_elements_in_mid_gap": {"about": "The guest comes from its element at 0 K, and any atom that it replaces returns to its own, so no compound limits their chemical potentials. The Fermi level is in the middle of HSE06's gap, and each method has its own lowest charge there. The elements have r²SCAN's structures and magnetic orders in each method, but for weak moments and moves worth under 0.05 eV, and any change that r²SCAN found in a larger supercell is added in each. Unless it's noted otherwise, the r²SCAN and rev-vdW-DF2 values are VASP's, shifted by our DFT code's difference from it on single points in r²SCAN. The HSE06 value comes from the same code and supercells as its levels, with no dispersion forces. The rev-vdW-DF2 value comes from single points in VASP on r²SCAN's structures and spins, at each charge within 0.5 eV of the lowest in r²SCAN. HSE06's and rev-vdW-DF2's formation energies haven't been checked against measurements.", "r²SCAN": {"program": "VASP, shifted towards our DFT code", "charge": 2, "energy_eV": 1.01}, "HSE06": {"program": "our DFT code", "charge": 2, "energy_eV": 1.07, "by_charge_with_fermi_level_at_valence_band_top_eV": {"+2": -1.2, "0": 2.72}}, "rev-vdW-DF2": {"program": "VASP, shifted towards our DFT code", "charge": 2, "energy_eV": 1.19}, "agreement": {"on_the_sign": "they agree", "spread_eV": 0.18, "spread_as_percent_of_the_mean_size": 17}}, "explaining_quantities": {"about": "These are for the first supercell, and the charges that came out stable, except those whose energy is only an estimate. Each functional relaxes from the last one's structure, and stops once it's predicted to gain under 8 meV more (16 in r²SCAN, after its first step), so distances may be a few hundredths of an Å off its own minimum, or still the last one's. One k-point can split bonds that should be equal, by as much as 6% for a soft centre in a narrow gap, and so a splitting of that size doesn't show a real distortion. A guest's move off its site may be false too. Orbitals are Kohn–Sham ones at the supercell's one k-point, which misses the band edges, and count from that functional's own valence-band top with no correction for the cell's charge, so they aren't transition levels. The nearest atoms needn't all be bonded.", "host_band_edges_on_r²SCAN's_structure_with_the_mean_potentials_aligned": {"r²SCAN": {"valence_band_top_eV": 0.0, "conduction_band_bottom_eV": 1.92}, "HSE06": {"valence_band_top_eV": -0.27, "conduction_band_bottom_eV": 2.0}}, "host_static_permittivity_in_r²SCAN_principal_values": [10.9, 10.9, 11.0], "r²SCAN": {"moments_and_shares": "within VASP's atomic spheres", "by_charge": {"+2": {"nearest_atoms_Å": {"P": [2.43, 2.44, 2.44, 2.44], "Al": [2.95, 2.95, 2.95, 2.96], "In": [3.0, 3.0]}, "largest_move_of_a_host_atom_Å": 0.16, "the_cell's_moment_μB": 0, "highest_filled_orbital": {"eV": -0.48, "percent_on_the_guest": 0}, "lowest_empty_orbital": {"eV": 1.96, "percent_on_the_guest": 4}}, "0": {"nearest_atoms_Å": {"P": [2.38, 2.65, 2.66, 2.7], "In": [2.65]}, "largest_move_of_a_host_atom_Å": 2.25, "the_cell's_moment_μB": 0, "highest_filled_orbital": {"eV": 0.93, "percent_on_the_guest": 1}, "lowest_empty_orbital": {"eV": 2.2, "percent_on_the_guest": 1}}}}, "HSE06": {"moments_and_shares": "Hirshfeld's and Voronoi's, in our DFT code", "by_charge": {"+2": {"nearest_atoms_Å": {"P": [2.44, 2.44, 2.45, 2.45], "Al": [2.94, 2.94, 2.95, 2.95], "In": [3.0, 3.0]}, "largest_move_of_a_host_atom_Å": 0.16, "the_cell's_moment_μB": 0, "highest_filled_orbital": {"eV": -0.52, "percent_on_the_guest": 0}, "lowest_empty_orbital": {"eV": 2.35, "percent_on_the_guest": 4}}, "0": {"nearest_atoms_Å": {"P": [2.37, 2.66, 2.67, 2.71], "In": [2.66]}, "largest_move_of_a_host_atom_Å": 2.24, "the_cell's_moment_μB": 0, "highest_filled_orbital": {"eV": 1.04, "percent_on_the_guest": 2}, "lowest_empty_orbital": {"eV": 2.58, "percent_on_the_guest": 2}}}}, "DD-RSH-CAM": {"moments_and_shares": "Hirshfeld's and Voronoi's, in our DFT code", "by_charge": {"+2": {"nearest_atoms_Å": {"P": [2.44, 2.44, 2.44, 2.45], "Al": [2.94, 2.94, 2.95, 2.95], "In": [3.0, 3.0]}, "largest_move_of_a_host_atom_Å": 0.16, "the_cell's_moment_μB": 0, "highest_filled_orbital": {"eV": -0.51, "percent_on_the_guest": 0}, "lowest_empty_orbital": {"eV": 2.47, "percent_on_the_guest": 4}}, "0": {"nearest_atoms_Å": {"P": [2.37, 2.65, 2.66, 2.7], "In": [2.66]}, "largest_move_of_a_host_atom_Å": 2.24, "the_cell's_moment_μB": 0, "highest_filled_orbital": {"eV": 1.06, "percent_on_the_guest": 2}, "lowest_empty_orbital": {"eV": 2.71, "percent_on_the_guest": 2}}}}}, "structure": {"host": {"relaxed_in": "r²SCAN", "relaxed_by": "our DFT code", "cell": {"a": 4.016, "c": 5.694}, "sites": [["In", "1a", 0, 0, 0], ["Al", "1c", 0.5, 0.5, 0.5], ["P", "2g", 0, 0.5, 0.2724]], "starting_structure": "a calculated one, made by putting other elements into a structure from the Materials Project or the Crystallography Open Database and relaxing it with the learned potential PET-OMat"}, "defect_in_r²SCAN": {"supercell_vectors_Å": [[-4.016, -8.033, -5.694], [4.016, -8.033, 5.694], [-8.033, 4.016, 5.694]], "the_16_nearest_atoms_from_the_guest_by_charge_Å": {"+2": [["P", 0.0, 2.04, -1.32], ["P", -2.05, 0.0, 1.32], ["P", 0.0, -2.05, -1.32], ["P", 2.05, 0.0, 1.33], ["Al", 2.09, -2.08, 0.0], ["Al", 2.09, 2.08, -0.01], ["Al", -2.09, 2.08, 0.0], ["Al", -2.09, -2.09, 0.0], ["In", 0.0, 0.0, -3.0], ["In", 0.0, 0.0, 3.0], ["P", 2.0, 4.04, 1.3], ["P", -2.01, 4.03, 1.32], ["P", -4.04, -2.01, -1.31], ["P", -4.04, 2.0, -1.32], ["P", 2.0, -4.04, 1.3], ["P", 4.05, -2.0, -1.3]], "0": [["P", -1.84, 0.01, -1.5], ["P", 0.31, -1.96, 1.75], ["In", 2.25, 0.01, 1.41], ["P", 0.35, 2.0, 1.71], ["P", 2.34, -0.01, -1.36], ["In", -3.72, 0.01, 0.17], ["Al", -1.7, -1.98, -2.72], ["Al", -1.71, 2.01, -2.71], ["Al", -1.63, 1.98, 2.99], ["In", 0.39, -3.95, 0.2], ["In", 0.34, 4.0, 0.17], ["Al", -1.67, -2.01, 3.06], ["Al", 2.35, 1.99, -2.64], ["Al", 2.36, -2.01, -2.64], ["P", 0.34, 2.0, -3.94], ["Al", 2.35, -2.08, 3.14]]}}}, "notes": {"on all the methods": ["Charges from +2 to 0 were calculated, in a supercell of 48 atoms whose images lie 10.6 Å apart. There, at one mean-value k-point, away from Γ, VASP relaxed 86 defect structures with PBEsol, and then, with r²SCAN, the best at each charge that the defect held. A relaxation stops, often at its first step in the second functional, once it is predicted to gain under 4 meV more in the first or 8 meV in the second (16 after its first step), and that gain is counted. One that runs out of steps may have up to 50 meV left. The size correction (after Kumagai and Oba) uses a static permittivity of 10.9 to 11.0 by axis. Of the structures in PBEsol, 64 began from random places, at charges of +2, +1 and 0, and 16 of these came to no usable end. An earlier best structure at each such charge was also relaxed further in PBEsol, towards a tolerance of 0.2 meV. Where PBEsol left other forms near the best there, the lowest few were relaxed in r²SCAN too. Last, three in PBEsol began from the best structure of a nearby charge. That stage, with its finds carried to nearby charges, lowered the first supercell's own state by 0.50 eV at 0.", "No run was made at a negative charge, since the search stops where PBEsol shows no level of the defect's own for more electrons, so such a state isn't ruled out.", "Only its likeliest places and some random ones were calculated, so a lower one may have been missed.", "A guest that takes a host atom's site, and leaves that atom between the others, can count as this defect too, but the search often misses such forms. The values aren't compared with those of the two as separate defects, which may cost less.", "At a charge of 0 it has in effect taken one In's site in the first supercell, so the atom without a site is the host's.", "Only the nearest neighbours are listed, so longer bonds may be left out.", "Every value leaves out spin–orbit coupling, which in r²SCAN narrows the host's gap by 0.05 eV (3%).", "The host was relaxed with its symmetry kept. On a coarser k-mesh that both codes took, VASP's gap with the supercell's PAW files differs from our DFT code's in HSE06 by +0.003 eV (+0.1%), and in DD-RSH-CAM by +0.011 eV (+0.5%).", "DD-RSH-CAM's share of exact exchange comes from the electronic permittivity in r²SCAN, and wasn't made self-consistent. Fitted to the screening in the random-phase approximation on r²SCAN's bands, its inverse range is 1.22 Å⁻¹.", "The search can still miss a lower structure. In 91 settled defects of a random sample, twelve further random starting structures at each charge that they held lowered the least energy at some Fermi level by over 0.1 eV in 11, in r²SCAN's first supercell. The median of those falls was 0.4 eV (17% of the gap), and the largest 1.9 eV. Counting unstable charges too, 27 of 424 states fell by over 0.1 eV. This record's search had one more round than was tested there, and how often that still misses a structure wasn't measured.", "To scale any error here, 0.1 eV is 4.4% of this crystal's gap in HSE06. The tests and other runs of ours that the methods' notes cite mostly used earlier builds of the programs."], "on r²SCAN": ["Aligned by the mean electrostatic potential, HSE06's valence-band top lies 0.27 eV below r²SCAN's, and its conduction-band bottom 0.08 eV above r²SCAN's, whose gap is 1.92 eV with the supercell's settings. Unless it is said below, a deep level stays put while those edges move, so its depth changes by that edge's shift.", "With r²SCAN, VASP also relaxed the states that are stable or nearly so in a larger supercell, of 96 atoms whose images lie 13.9 Å apart, and corrected them likewise. That changed their energies by −0.03 eV at +2, +0.06 eV at +1 and −0.03 eV at 0. The results include those changes, while the structures are the first cell's. Any other charge takes the change of the nearest one that was repeated. Counting from the valence-band top, the first cell alone gave (+2/0) at 1.96 eV.", "The level (+2/0) takes more than one electron at once (negative U), and there the charge +1 lies 0.12 eV higher by a hydrogen-like estimate.", "At a charge of +2, it has 4 P at 2.44 Å and 4 Al at 2.95 Å. At a charge of 0, it has 4 P at 2.38 to 2.70 Å and 1 In at 2.65 Å, and one In atom has moved 2.3 Å away from it.", "These energies put the crystal 14 meV per atom above its competing phases of other formulas, which is within the functional's error, so it is taken as level with them, which narrows the chemical potentials' range or fixes them. From its element at 0 K, whatever else that would form, it costs 0.87 eV less.", "With the Fermi level less than 0.19 eV above the valence-band top its energy is below zero, so it would form until it had pushed the Fermi level back.", "The chemical potentials rest on energies at 0 K in r²SCAN, by our DFT code, of the elements, the host and any competing phases, each relaxed within its symmetry and searched for lower magnetic states in small cells. Those phases were picked from lists of known and predicted crystals by earlier calculations and learned potentials' estimates, so one may have been missed. Unmeasured cells that seem to be only the host with a little of the guest weren't counted."], "on HSE06": ["Our DFT code then relaxed the perfect cell and three of the defect's structures in HSE06, on the same lattice. The perfect cell's atoms hardly moved. The valence-band top and the gap of 2.27 eV are HSE06's by our DFT code for the crystal's own cell, whose atoms were relaxed likewise, but on a k-mesh and with its symmetry kept. That hardly changed the gap.", "At each structure's end our DFT code searched for a lower electronic state, with the net spin free. The atoms were held in that search, so it can miss a state that is lower only once they have moved. For the states that count it found none more than 0.03 eV lower.", "With r²SCAN, VASP also relaxed the states that are stable or nearly so in a larger supercell, of 96 atoms whose images lie 13.9 Å apart, and corrected them likewise. That changed their energies by −0.03 eV at +2, +0.06 eV at +1 and −0.03 eV at 0. HSE06 wasn't run in that cell, and its energies at those charges are given the same changes. Any other charge takes the change of the nearest one that was repeated.", "As the Fermi level rises through the gap, the defect's charge goes from +2 to 0. (+2/0) lies 1.96 eV above the valence-band top and 0.30 eV below the conduction-band bottom. It takes more than one electron at once (negative U), and there the charge +1 lies 0.11 eV higher by a hydrogen-like estimate. No negative state was found to be stable in the gap.", "Counting from the valence-band top, the study from r²SCAN's energies, in the same gap, has (+2/0) at 1.96 eV.", "At a charge of +2, it has 4 P at 2.45 Å and 4 Al at 2.95 Å. At a charge of 0, it has 4 P at 2.37 to 2.71 Å and 1 In at 2.66 Å, and one In atom has moved 2.2 Å away from it.", "The defect's own relaxation in HSE06 gained 0.00 eV at +2, 0.01 eV at +1 and 0.01 eV at 0."], "on DD-RSH-CAM": ["Our DFT code then relaxed the perfect cell and three of the defect's structures in DD-RSH-CAM, on the same lattice. The perfect cell's atoms moved by up to 0.01 Å, which gained 0.00 eV, and the defect's structures were given the same moves beforehand. The valence-band top and the gap of 2.38 eV are DD-RSH-CAM's by our DFT code for the crystal's own cell, whose atoms were relaxed likewise, but on a k-mesh and with its symmetry kept. That hardly changed the gap. DD-RSH-CAM's share of exact exchange falls from 100% at short range to 12% at long range, which is the inverse of the crystal's electronic permittivity, and is half way between at 0.4 Å.", "At each structure's end our DFT code searched for a lower electronic state, with the net spin free. The atoms were held in that search, so it can miss a state that is lower only once they have moved. For the states that count it found none more than 0.03 eV lower.", "With r²SCAN, VASP also relaxed the states that are stable or nearly so in a larger supercell, of 96 atoms whose images lie 13.9 Å apart, and corrected them likewise. That changed their energies by −0.03 eV at +2, +0.06 eV at +1 and −0.03 eV at 0. DD-RSH-CAM wasn't run in that cell, and its energies at those charges are given the same changes. Any other charge takes the change of the nearest one that was repeated.", "As the Fermi level rises through the gap, the defect's charge goes from +2 to 0. (+2/0) lies 2.05 eV above the valence-band top and 0.33 eV below the conduction-band bottom. It takes more than one electron at once (negative U), and there the charge +1 lies 0.14 eV higher by a hydrogen-like estimate. No negative state was found to be stable in the gap.", "Counting from the valence-band top, the study from r²SCAN's energies, in HSE06's gap of 2.3 eV, has (+2/0) at 1.96 eV. That puts (+2/0) 0.31 eV below HSE06's conduction-band bottom.", "At a charge of +2, it has 4 P at 2.44 Å and 4 Al at 2.94 Å. At a charge of 0, it has 4 P at 2.37 to 2.70 Å and 1 In at 2.66 Å, and one In atom has moved 2.2 Å away from it.", "The defect's own relaxation in DD-RSH-CAM gained 0.00 eV at +2, 0.01 eV at +1 and 0.01 eV at 0."]}, "run_times": ["HSE06 single point, with a search for lower states, in our DFT code (48 atoms): 66 s on 8 vCPUs (AMD EPYC).", "HSE06 relaxation, with a search for lower states, in our DFT code, 4 runs (48 to 49 atoms): 31 to 247 s each on 8 vCPUs (AMD EPYC, Intel Xeon).", "HSE06 band edges of the host in our DFT code (4 atoms): 3 s on 16 vCPUs (AMD EPYC).", "HSE06 relaxation of the host's own cell in our DFT code (4 atoms): 10 s on 8 vCPUs (Intel Xeon).", "HSE06 band edges of the host in our DFT code (4 atoms): 5 s on 8 vCPUs (AMD EPYC).", "DD-RSH-CAM single point, with a search for lower states, in our DFT code (48 atoms): 85 s on 8 vCPUs (AMD EPYC).", "DD-RSH-CAM relaxation, with a search for lower states, in our DFT code, 4 runs (48 to 49 atoms): 56 to 405 s each on 8 vCPUs (AMD EPYC, Intel Xeon).", "DD-RSH-CAM band edges of the host in our DFT code (4 atoms): 5 s on 16 vCPUs (AMD EPYC).", "DD-RSH-CAM relaxation of the host's own cell in our DFT code (4 atoms): 28 s on 8 vCPUs (Intel Xeon).", "DD-RSH-CAM band edges of the host in our DFT code (4 atoms): 12 s on 8 vCPUs (Intel Xeon).", "HSE06 single point of a reference in our DFT code (2 atoms): 17 s on 8 vCPUs (AMD EPYC).", "r²SCAN single point, with a search for lower states, in our DFT code, 3 runs (48 to 49 atoms): 35 to 45 s each on 8 vCPUs (Intel Xeon).", "r²SCAN single point of a reference in our DFT code (2 atoms): 6 s on 8 vCPUs (Intel Xeon)."]}